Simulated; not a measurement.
{"property": "capture of carriers at a defect's level", "host": "Hf₀.₅Zr₀.₅O₂ in hafnia's polar orthorhombic form, with Hf and Zr in alternate (001) planes", "formula": "HfZrO4", "space_group": "Pc", "defect": "S on a site of O", "symbol": "S_O", "level": "(+4/+3)", "lies_on": "site 3 of O's 4 kinds (2 Hf and 2 Zr at a mean 2.19 Å in the crystal)", "method": "Every value is calculated by DFT, and not measured, in our plane-wave PAW DFT code. Each is under its method's name: the screened hybrid HSE06; DD-r²SCAN, which is r²SCAN with a share of 1/ε∞ = 0.205 of unscreened exact exchange; the middle-range hybrid HISS; or plain r²SCAN, whose gap is too narrow. The cell has 144 sites, on r²SCAN's lattice, with one mean-value k-point and smooth cutoffs centred on 510 eV (HSE06 and HISS) and 540 eV (DD-r²SCAN and r²SCAN). Each charge's start came from a search of many sites, shapes and spins in r²SCAN and HSE06. HSE06 relaxed those starts. To find two states that a downhill path joins, one charge's structure is then given the other charge and relaxed. Each method relaxed both states at those spins, and followed each along the line through the minima, with closed shells kept unpolarised. Lower electronic states were searched for at both minima's structures, and not at the other points. The points take a looser SCF tolerance than the default, which moved a test's energy by under 0.2 meV. Where the carrier leaves its orbital on the defect, the difference of the two curves is extended as a straight line. Levels have Kumagai and Oba's correction (Phys. Rev. B 89, 195205), and count from that method's own band edges. The ions beyond the cell are added, as a second vibration that a point charge displaces, to the relaxation energies, Huang–Rhys factors, light, barriers and cross-sections. Cross-sections follow Alkauskas, Yan and Van de Walle (Phys. Rev. B 90, 075202), on each method's anharmonic curves. All take HSE06's electron–phonon coupling with the bands within 26 meV of the edge, uncorrected for the cell's charge, and a point charge's Sommerfeld factor at HSE06's harmonic mean mass. That analysis is by our own code. There is no spin–orbit coupling, dispersion term, vibrational entropy or narrowing of the gap by vibrations.", "lab_check": {"result": "This kind missed most of the marks that were set before it was compared with measurements. Only its levels passed. The figures are HSE06's, mostly for Si, Ge and GaN, and no gate oxide or silicon nitride was checked.", "levels": "Passed in HSE06 and DD-r²SCAN, and missed in the other two. 55 of 57 were found, and missed by 0.13 eV on average (10% of the gap), and by up to 0.67. DD-r²SCAN's missed by 0.13, HISS's by 0.18 and r²SCAN's by 0.28. Differences within a host missed by 0.14 eV, which is 90% of their mean size, though those over 0.2 eV had the right sign in 93% of pairs. The only three in oxides (Ga₂O₃ and ZnO) were all about 0.4 eV too shallow (34 to 71% of their depth). HSE06's gaps of GaN and AlN are 8% too narrow, and the other hybrids' 5 to 16% too wide. Oxides' gaps may be further off.", "relaxation_energies": "Missed. 20 were too large by 0.17 eV on average (53% of the measured mean), as an offset and not a factor, and the other hybrids' were larger still. In GaN about 0.07 eV of that comes from how the measured ones are defined. Changes within a host were good to 28%, and those over 0.1 eV had the right sign in 96% of pairs. Ten phonon energies were 37% too low, largely as they leave out the ions beyond the cell.", "light": "Missed. All 16 energies were too low, by 0.45 eV on average (17%; DD-r²SCAN's missed by 12% and HISS's by 11%) and by up to 1.3 in ZnO, though changes over 0.2 eV within a host all had the right sign. Ten widths in GaN were within 11% on average, but their order was unreliable.", "cross_sections": "Missed badly. 30 of 44 got a value. The 16 that release under three times their relaxation energy were off by a median factor of 10, and by up to 10⁵. The other 14 were off by a median factor of about 6,000, and by up to 10¹⁰ or more, nearly all too low, as were all 7 at attractive centres.", "barriers": "Missed. The cross-sections' own had a value for only 11, which missed by 0.02 eV on average, or as much as their size. Of the 16 classical barriers on the curves, 8 were under 0.1 eV, and the rest were 0.12 to 2.3 eV. So a high barrier or a small cross-section here doesn't show that the real capture is slow."}, "known_error": "A random sample, of 69 levels of 25 defects, was repeated in HSE06 in a cell about twice as large, at one k-point. In gaps over 2 eV the levels moved by 0.3% of the gap on average, the relaxation energies by 1.5% of their mean and the barriers by 5% of theirs. In narrower gaps those were 1.3%, 7% and 27%, the last mostly in a few cases. Cross-sections typically moved under twofold, but at worst by over 10⁵ (in Ge). By the later, fuller set of those repeats, about one in nine distances between the minima, and one in seven Huang–Rhys factors, moved by 10% or more. Searching 26 crossings in all coordinates changed their barriers by about 20% of their mean, and lowered 5 by over 0.1 eV. In a small cell, VASP's HSE06 repeated 172 sums of the two relaxation energies to 0.3% of their mean in the wider gaps, and to 0.5% in the narrower. In one more it ended in another electronic state, and was 55% higher. A barrier that rests on an extended curve is rough. Searching 47 defects again, with three times the random moves, found a state that was over 0.1 eV lower at 5 of their 154 stable charges (3%), all in oxides.", "definitions": "Q is the mass-weighted distance along the straight line from the higher charge's minimum (x = 0) to the lower's (x = 1). A charge's relaxation energy is its energy at the other's structure above its own minimum. Its phonon energy is from the cell's curvature along Q about that minimum, and its Huang–Rhys factor counts the phonons in its relaxation. A barrier on the curves is the least classical energy at which the two states meet, with the carrier at its band's edge. Tunnelling or a crossing off the line can make a real activation energy far lower, and a repulsive centre's field adds to it. Marcus's is (released − λ)²/4λ, for the mean relaxation energy λ, where the two are within twofold. A capture is inverted if it releases more than the final charge's relaxation energy. Light's energies are vertical ones, between the level and that band's edge. They're given where they lie in the gap and both charges keep the carrier on the defect, and don't show that it glows. A width is at half height, for a Gaussian. It takes one vibration along the line for all those in the cell, and so is narrower than they would give wherever soft and stiff ones both take part. A cross-section is for direct capture by many phonons alone, into one final structure, and is the coefficient over √(3kT/m), with the density-of-states mass. It leaves out capture through excited or hydrogen-like states, other vibrations, Auger capture and light, so a real one can be far larger. The carrier is taken to be in its band, though many oxides trap holes by themselves. A host's atom between the sites, with an empty site beside it, has sometimes just swung aside by about 1 Å, with its bonds whole. A small v is a vacancy.", "notes_with_values_in_HSE06_unless_they_name_another_method": ["In this host HSE06 traps a hole with no defect, about 0.35 eV from its band's edge. So a defect binds one only by as much as its level is deeper than that.", "Some of these results are doubtful; see the notes after them."], "band_gap_eV": {"HSE06": 5.62, "DD-r²SCAN": 6.33, "HISS": 6.49, "r²SCAN": 4.47}, "level_above_valence_band_eV": {"HSE06": 2.9, "DD-r²SCAN": 3.19, "HISS": 3.57, "r²SCAN": 1.94}, "distance_between_the_minima_u½Å": {"HSE06": 5.53, "DD-r²SCAN": 5.48, "HISS": 5.58, "r²SCAN": 5.37}, "longest_move_of_an_atom_Å": {"HSE06": 0.7, "DD-r²SCAN": 0.69, "HISS": 0.72, "r²SCAN": 0.65}, "part_of_each_relaxation_energy_from_ions_beyond_the_cell_eV": 0.29, "states": [{"charge": 4, "net_spin_μB": 0, "structure_in_HSE06": "One Hf lies between the sites, with 6 O at 1.94 to 2.34 Å, 1 S at 2.46 Å and 1 Hf at 2.95 Å. One S lies between the sites, with 2 O at 1.55 to 1.57 Å, 2 Hf at 2.46 to 2.96 Å and 2 Zr at 2.69 to 3.23 Å. A 7-fold site of Hf is empty, 1.29 Å from the Hf and 1.18 Å from the S. A 4-fold site of O is empty, 3.27 Å from the Hf and 1.24 Å from the S. The two empty sites are 2.13 Å apart. Those two atoms are 2.46 Å apart. Of the host's other atoms, these have drawn apart: Zr–O from 2.26 to 3.03 Å.", "relaxation_energy_eV": {"HSE06": 2.83, "DD-r²SCAN": 2.89, "HISS": 3.21, "r²SCAN": 2.35}, "phonon_energy_meV": {"HSE06": 40, "DD-r²SCAN": 40, "HISS": 42, "r²SCAN": 40}, "Huang_Rhys_factor": {"HSE06": 67.0, "DD-r²SCAN": 68.0, "HISS": 74.0, "r²SCAN": 55.0}}, {"charge": 3, "net_spin_μB": 1, "structure_in_HSE06": "One Hf lies between the sites, with 6 O at 1.93 to 2.66 Å and 1 S at 2.46 Å. One S lies between the sites, with 1 O at 1.59 Å, 2 Hf at 2.46 to 2.66 Å and 2 Zr at 2.63 to 3.19 Å. A 7-fold site of Hf is empty, 1.11 Å from the Hf and 1.35 Å from the S. A 4-fold site of O is empty, 3.14 Å from the Hf and 1.13 Å from the S. The two empty sites are 2.13 Å apart. Those two atoms are 2.46 Å apart.", "relaxation_energy_eV": {"HSE06": 2.03, "DD-r²SCAN": 2.18, "HISS": 2.21, "r²SCAN": 1.98}, "phonon_energy_meV": {"HSE06": 31, "DD-r²SCAN": 32, "HISS": 32, "r²SCAN": 30}, "Huang_Rhys_factor": {"HSE06": 60.0, "DD-r²SCAN": 63.0, "HISS": 63.0, "r²SCAN": 60.0}}], "electron_capture": {"reaction": "S_O(+4) + e⁻ → S_O(+3)", "centre": "attractive", "energy_released_eV": {"HSE06": 2.72, "DD-r²SCAN": 3.14, "HISS": 2.93, "r²SCAN": 2.53}, "barrier_rests_on_an_extended_curve_in": "HSE06 and r²SCAN", "barrier_on_the_curves_eV": {"HSE06": 0.0, "DD-r²SCAN": "not found, as the level stops moving", "HISS": "not found, as the level stops moving", "r²SCAN": 0.0}, "Marcus's_barrier_eV": {"HSE06": 0.01, "DD-r²SCAN": 0.04, "HISS": 0.0, "r²SCAN": 0.02}, "emitted_light_eV": {"HSE06": 0.69, "DD-r²SCAN": 0.96, "HISS": 0.72, "r²SCAN": 0.55}, "absorbed_light_that_frees_the_carrier_eV": {"HSE06": 5.55, "DD-r²SCAN": 6.03, "HISS": 6.14}, "doubts_on_the_cross_section": "A value over 2.4e-14 cm² passes what s-wave scattering allows at 300 K, so it only shows that the capture is very fast.", "direct_multiphonon_cross_section_at_300_K_cm²": {"HSE06": 6.2e-12, "r²SCAN": 5.9e-12}, "in_HSE06": {"coupling_eV_per_u½Å": 0.049, "coupling_taken_at": "S_O(+3)", "Sommerfeld_factor_at_300_K": 37.0, "coefficient_at_300_K_cm³_per_s": 5.3e-05, "cross_section_cm²": {"150 K": 1.4e-11, "450 K": 3.6e-12}, "its_activation_energy_near_300_K_eV": -0.03}}, "hole_capture": {"reaction": "S_O(+3) + h⁺ → S_O(+4)", "centre": "repulsive", "energy_released_eV": {"HSE06": 2.9, "DD-r²SCAN": 3.19, "HISS": 3.57, "r²SCAN": 1.94}, "barrier_on_the_curves_eV": {"HSE06": 0.0, "DD-r²SCAN": 0.02, "HISS": 0.02, "r²SCAN": 0.04}, "Marcus's_barrier_eV": {"HSE06": 0.02, "DD-r²SCAN": 0.04, "HISS": 0.07, "r²SCAN": 0.01}, "emitted_light_eV": {"HSE06": 0.07, "DD-r²SCAN": 0.31, "HISS": 0.35}, "absorbed_light_that_frees_the_carrier_eV": {"HSE06": 4.92, "DD-r²SCAN": 5.37, "HISS": 5.77, "r²SCAN": 3.92}, "no_cross_section": "No usable electron–phonon coupling was obtained."}, "agreement_between_methods": {"the_level_lies": {"in the gap's upper half": "HSE06, DD-r²SCAN and HISS", "in the gap's lower half": "r²SCAN"}, "the_lower_barrier_on_the_curves_is": {"neither, within 0.05 eV or both too high": "HSE06 and r²SCAN"}, "the_electron's_capture_is": {"inverted": "HSE06, DD-r²SCAN, HISS and r²SCAN"}, "the_hole's_capture_is": {"inverted": "HSE06, DD-r²SCAN and HISS", "not inverted": "r²SCAN"}, "range_of_λ_among_the_hybrids_as_percent_of_its_mean": 11}, "atoms_in_HSE06": {"orbital_that_takes_the_carrier": "By Löwdin's projections at x = 0.5 and one k-point, which can make like atoms differ, it has 39% on S1 (mostly p), 27% on O2 (mostly p) and 8% on O1 (mostly p), and 2% on the half of the atoms that is furthest from the defect.", "bonds_and_near_distances_that_change_most_Å_from_+4_to_+3": ["Zr5–O2 3.029 → 2.287", "O2–S1 1.572 → 2.186", "O8–Hf1 2.338 → 2.662", "Hf2–S1 2.957 → 2.663", "O2–Zr4 2.340 → 2.210", "O10–Hf3 2.396 → 2.274"], "columns": "atom | place at x = 0, in Å from the defect's middle | move to x = 1, in Å | moments at x = 0 and 1, in μB | Bader charges likewise", "nearest_atoms": ["S1 | 0.77 -0.06 -0.15 | 0.14 -0.09 -0.06 | 0.00 0.34 | 1.30 0.34", "Hf1 | -1.38 0.76 0.70 | 0.19 -0.04 0.04 | 0.00 0.00 | 2.62 2.65", "O1 | 1.67 1.18 -0.37 | 0.00 0.04 -0.12 | 0.00 0.10 | -1.37 -1.30", "O2 | 1.24 -0.85 1.13 | -0.17 -0.38 0.56 | 0.00 0.38 | -1.37 -1.14", "O3 | -1.06 2.31 -0.43 | -0.07 -0.07 -0.04 | 0.00 0.00 | -1.34 -1.34", "O4 | -1.74 -0.83 1.83 | -0.07 0.02 -0.01 | 0.00 0.00 | -1.37 -1.37", "O5 | -2.33 1.94 2.08 | 0.04 -0.04 -0.05 | 0.00 0.00 | -1.38 -1.39", "O6 | 0.20 1.31 2.11 | 0.05 0.01 0.00 | 0.00 0.00 | -1.35 -1.36", "O7 | -1.87 -0.67 -0.83 | 0.01 0.01 0.02 | 0.00 0.01 | -1.38 -1.39", "Zr1 | -0.65 -2.12 -2.19 | 0.00 0.01 0.01 | 0.00 0.01 | 2.71 2.71", "O8 | -3.48 1.31 -0.19 | -0.12 0.01 -0.05 | 0.00 0.00 | -1.40 -1.39", "O9 | 1.03 -1.08 -3.32 | 0.00 0.00 -0.01 | 0.00 0.01 | -1.39 -1.40", "Zr2 | 2.24 0.35 -2.36 | 0.01 0.01 -0.05 | 0.00 0.03 | 2.69 2.67", "Hf2 | 2.70 -2.23 0.38 | -0.12 0.11 0.04 | 0.00 0.02 | 2.73 2.72", "Zr3 | -3.33 0.27 3.07 | 0.00 -0.01 -0.04 | 0.00 0.00 | 2.74 2.74", "Zr4 | 2.08 0.41 2.92 | -0.03 -0.07 -0.01 | 0.00 0.00 | 2.77 2.76", "Zr5 | -0.69 -2.19 3.05 | 0.09 0.06 -0.07 | 0.00 0.01 | 2.74 2.76", "O10 | 0.78 -1.01 3.97 | 0.00 -0.01 0.19 | 0.00 0.02 | -1.40 -1.38", "Hf3 | 2.41 -2.02 5.40 | -0.02 0.01 0.02 | 0.00 0.00 | 2.80 2.79"]}, "curves_in_HSE06": {"columns": "x | Q in u½Å | the cell's energy in eV above its own minimum, of S_O(+4) | of S_O(+3). Brackets mark a point that the curve leaves out, as one charge's electrons are changing their state there or before it, and a dash one that wasn't obtained.", "points": ["-0.54 | -2.98 | 2.631 | (4.503)", "-0.42 | -2.31 | 1.433 | (3.305)", "-0.29 | -1.62 | 0.633 | (2.496)", "-0.18 | -0.98 | 0.209 | (2.049)", "0.00 | 0.00 | 0.000 | (1.741)", "0.17 | 0.92 | 0.135 | (1.565)", "0.33 | 1.84 | 0.463 | 1.177", "0.50 | 2.76 | 0.903 | 0.726", "0.67 | 3.69 | 1.408 | 0.344", "0.83 | 4.61 | 1.956 | 0.091", "1.00 | 5.53 | 2.543 | 0.000", "1.21 | 6.69 | 3.348 | 0.165", "1.39 | 7.70 | 4.148 | 0.631", "1.57 | 8.67 | (5.061) | 1.434", "1.74 | 9.61 | – | 2.632"]}, "host_crystal": {"primitive_cell_Å": ["0.0000 5.0511 0.0000", "-0.0077 0.0000 5.0781", "5.2654 0.0000 -0.0080"], "supercell_matrix": [[-2, 1, -1], [1, -2, -1], [-1, -2, 1]], "nearest_image_Å": 12.5, "means_over_directions_in_r²SCAN": {"optical_permittivity": 4.88, "static_permittivity": 23.6, "mean_longitudinal_optical_phonon_meV": 83}, "masses_of_one_band_and_valley_in_HSE06": {"electron": {"density_of_states": 1.8, "harmonic_mean": 1.8}, "hole": {"density_of_states": 2.5, "harmonic_mean": 1.7}}}, "notes_on_the_results": {"notes_with_values_in_HSE06_unless_they_name_another_method": ["In S_O(+4), S has left its site.", "S_O(+4) is never the lowest charge (a negative U), by at least 0.34 eV: +6 and +2 are equal at 1.68 eV from the valence band's edge, though their lowest states and its own aren't all on one kind of site.", "This S_O(+3) lies 0.55 eV above the lowest that was found at that charge, which lies on site 2 of O's 4 kinds (2 Hf and 1 Zr at a mean 2.11 Å in the crystal). The level between the two charges' lowest states, which needs a change of site, is at 2.35 eV from the valence band's edge.", "In S_O(+3), S has left its site.", "S_O(+3) is never the lowest charge (a negative U), by at least 1.00 eV: +6 and +2 are equal at 1.68 eV from the valence band's edge, though their lowest states and its own aren't all on one kind of site.", "In HSE06, DD-r²SCAN, HISS and r²SCAN the carrier changes its orbital on the defect between the minima. The curves keep to one orbital, so barriers beyond that change are less sure.", "In HSE06, DD-r²SCAN, HISS and r²SCAN an atom moves by over 0.6 Å, so one straight vibration describes the change only roughly.", "In DD-r²SCAN and HISS the charge correction of S_O(+4) is large or fits poorly, so the level is less sure.", "In DD-r²SCAN and HISS the level stops moving along the line before it reaches the conduction band. An excited state, which an extended curve may follow, or other motions could still take it there, so this doesn't show that electrons are captured slowly."]}, "run_times": ["HSE06 relaxation and search for lower electronic states in our DFT code, 4 runs (144 atoms): 28 to 50 s each on one H100.", "HSE06 in our DFT code: both charges' relaxations, the points of both curves, and the searches for lower electronic states (144 atoms): 242 s on one H100.", "HSE06 relaxation of the perfect supercell, and band edges in the primitive cell, in our DFT code (144 atoms): 24 s on one H200.", "HSE06 electron–phonon couplings with the band edges in our DFT code (144 atoms): 143 s on one H100.", "DD-r²SCAN in our DFT code: both charges' relaxations, the points of both curves, and the searches for lower electronic states (144 atoms): 305 s on one H100.", "DD-r²SCAN relaxation of the perfect supercell, and band edges in the primitive cell, in our DFT code (144 atoms): 24 s on one H200.", "HISS in our DFT code: both charges' relaxations, the points of both curves, and the searches for lower electronic states (144 atoms): 324 s on one H100.", "HISS relaxation of the perfect supercell, and band edges in the primitive cell, in our DFT code (144 atoms): 34 s on one H200.", "r²SCAN in our DFT code: both charges' relaxations, the points of both curves, and the searches for lower electronic states (144 atoms): 1,193 s on 32 vCPUs (AMD EPYC 9755).", "r²SCAN relaxation of the perfect supercell, and band edges in the primitive cell, in our DFT code (144 atoms): 17 s on 32 vCPUs (AMD EPYC)."]}